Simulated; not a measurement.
{"formula": "NaCeS2", "space_group": "R-3m", "property": "relaxed structure and formation energy", "method": {"name": "r²SCAN", "program": "dft", "known_error": "On compounds other than oxides and halides in our tests, it missed measured formation enthalpies by 0.06 eV per atom and volumes by 1.6% on average. Its competing phases and elements may have used any of our builds. Put on one zero, their energies agreed within 0.13 meV per atom in nine of ten, but about one magnetic run in fifty ended in another state."}, "notes": ["A learned potential took the relaxation's first steps, and DFT finished it. No distortion of lower symmetry was looked for, except any that an order of spins or orbitals brings, so the crystal may be unstable against one.", "The hull is built from a list of measured and predicted phases of these elements, in the same method. Most of those were relaxed by a learned potential and then loosely by DFT, which in a few left the potential's cell as it was.", "The formation energy is relative to bcc Na, fcc Ce and orthorhombic S₈.", "The relaxed crystal is itself among the listed phases, one from the Materials Project.", "r²SCAN leaves the 4f electron of trivalent Ce at the Fermi level, which can make an insulator a metal. A partly filled 4f shell has several states in r²SCAN, and a calculation can end in one that is up to 0.1 eV per atom above the lowest.", "r²SCAN can choose the wrong magnetic order, or give one to a crystal that really has none.", "The moment on Ce is the spin alone, without the orbital moment, which opposes the spin and is usually larger."], "caution": "Some of these results are doubtful; see the notes after them.", "structure": {"cell": {"a": 4.17, "c": 19.843}, "sites": [["Na", "3a", 0, 0, 0], ["Ce", "3b", 0, 0, 0.5], ["S", "6c", 0, 0, 0.245]], "relaxed_in": "r²SCAN", "before_relaxation": {"source": "a calculated one from the Materials Project", "space_group": "R-3m", "cell": {"a": 4.17, "c": 19.809}, "sites": [["Na", "3a", 0, 0, 0], ["Ce", "3b", 0, 0, 0.5], ["S", "6c", 0, 0, 0.2449]]}}, "values": {"formation_energy_eV_per_atom": -2.094, "energy_above_hull_meV_per_atom": 0, "cohesive_energy_eV_per_atom": 4.83, "band_gap_eV": 0.84, "gap_is_direct": false, "least_direct_gap_eV": 0.86, "density_g_per_cm3": 3.79, "volume_Å3_per_atom": 24.9, "magnetic_order": "ferromagnetic", "kind_of_order_is_decided_in_this_method": false, "net_moment_μB_per_formula_unit": 1.0, "dimensions_of_bonding": 3, "is_polar": false, "nearest_neighbours_Å": {"Ce–S": 2.87, "Na–S": 2.98}, "neighbours": {"Na": "6 S at 2.98 Å [NaS₆ octahedron]", "Ce": "6 S at 2.87 Å [CeS₆ octahedron, angles 87 to 93°]", "S": "3 Ce at 2.87 Å and 3 Na at 2.98 Å"}, "lowest_mixture_of_other_formulas": [{"formula": "NaCe5S8", "space_group": "I-4", "share_of_atoms": 0.7, "formation_energy_eV_per_atom": -2.329, "structure_is_from": "the Materials Project"}, {"formula": "Na2S", "space_group": "Fm-3m", "share_of_atoms": 0.3, "formation_energy_eV_per_atom": -1.274, "structure_is_from": "the Materials Project"}], "energy_above_that_mixture_meV_per_atom": -81}, "notes_on_the_results": {"notes": ["The lowest orders that were compared lie within 1 meV per magnetic atom of each other, so in this method the crystal would order only below about 10 K, if at all, unless other pairs of spins couple more strongly.", "Through its 6 S, Na shares edges with 6 Na and 6 Ce, and corners with 6 Ce. Through its 6 S, Ce shares edges with 6 Na and 6 Ce, and corners with 6 Na.", "Learned potentials relaxed some other structures of this formula and put them higher, and DFT didn't calculate them, so one may still be lower. The nearest are in space groups I4_1/amd and P4/mmm, and are estimated to lie about 15 and 80 meV per atom higher.", "The magnetic order is undecided, since the lowest states are too close to rank with confidence.", "The gap depends on the order: in r²SCAN and on the same k-points, another state, with opposed spins and no net moment, has a gap that is 0.06 eV wider.", "The band gap is indirect, from a point near k = (0.33, 0.32, 0.11) to the zone-boundary point k = (0, 0.5, 1). Both edges of the gap belong to the majority spin. The least direct gap within one spin lies at the zone-boundary point k = (0, 0.5, 1). Here k is in the reciprocal axes of the conventional cell.", "Beside the open 4f shell of trivalent Ce, the gap in r²SCAN usually opens at the 4f levels, and one of this size was typically a third of HSE06's in our tests."]}, "run_times": {"relaxation_and_ground_state": ["r²SCAN single point, 11 runs (spin-polarised): from 7 s (4 atoms, 108 k-points) to 4.1 min (16 atoms, 64 k-points, light settings) on 4 vCPUs, summing to 12 min.", "r²SCAN single point (16 atoms, 64 k-points, spin-polarised, light settings): 44 s on 16 vCPUs (Intel Xeon).", "r²SCAN relaxation (4 atoms, 196 k-points, spin-polarised, 6 steps): 23 s on 4 vCPUs (AMD EPYC 9R45).", "r²SCAN single point (4 atoms, 196 k-points, light settings): 6 s on 4 vCPUs (Intel Xeon).", "r²SCAN single point with band energies, 2 runs (4 atoms, 512 k-points, spin-polarised): 15 s (bands at 30 k-points) and 34 s (bands at 152 k-points) on 4 vCPUs.", "Together these used 65 vCPU-minutes."]}}